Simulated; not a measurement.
{"formula": "Y3Al2Ge4", "space_group": "C2/m", "property": "plasma frequency and Fermi velocity", "method": {"name": "r²SCAN", "program": "The DFT code and BoltzTraP2 26.3.1", "known_error": "In our tests on 28 metals, its plasma frequencies missed the measured ones by 13% in the median and were mostly too high, most of all in the magnets Fe and FeSn, at 1.7 and 2.6 times the measured."}, "notes": ["BoltzTraP2 interpolated the bands from 2118 irreducible k-points. The sums over the Fermi surface are at 300 K, without spin–orbit coupling. The plasma frequency is Drude's, unscreened. All electrons are taken to have one mean free path λ, which isn't calculated. Correlations that make electrons heavier are left out."], "values": {"plasma_frequency_eV": 2.75, "rms_fermi_velocity_1e5_m_per_s": 3.99, "resistivity_times_mean_free_path_1e-16_ohm_m2": 29.0, "lowest_plasma_frequency_eV": 2.17, "highest_plasma_frequency_eV": 3.07, "resistivity_times_mean_free_path_along_best_axis_1e-16_ohm_m2": 23.0, "resistivity_times_mean_free_path_along_worst_axis_1e-16_ohm_m2": 37.4}, "structure": {"cell": {"a": 15.077, "b": 4.146, "c": 6.717, "beta": 112.08}, "sites": [["Y", "2a", 0, 0, 0], ["Y", "4i", 0.1351, 0, 0.578], ["Al", "4i", 0.3283, 0, 0.0193], ["Ge", "4i", 0.2104, 0, 0.2221], ["Ge", "4i", 0.5002, 0, 0.693]], "relaxed_in": "r²SCAN", "starting_structure": "a calculated one from the Alexandria database"}, "ground_state": {"method": "r²SCAN", "program": "dft", "energy_above_hull_meV_per_atom": 0, "magnetic_order": "none"}, "notes_on_the_results": {"notes": ["The plasma frequency is 3.07 eV at 2° from c, 2.93 along b and 2.17 at 2° from the normal to the bc plane, with a root mean square of 2.75. On their own k-mesh, these sums have 0.39 states per eV and atom at the Fermi level.", "The resistivity times λ is 23.0 × 10⁻¹⁶ Ω m² at 8° from c, 30.1 along b and 37.4 at 8° from the normal to the bc plane, with a harmonic mean of 29.0."]}, "run_times": {"this_property": ["r²SCAN single point with band energies, 7 runs (9 atoms, 240 k-points): from 12 s (bands at 314 k-points) to 40 s (bands at 2,118 k-points) on 16 vCPUs (AMD EPYC), summing to 2.3 min.", "BoltzTraP2, band interpolation and Boltzmann transport, 4 runs (9 atoms, 4 bands): from 4 s (314 irreducible k-points) to 26 s (2,118 irreducible k-points) on 4 vCPUs (AMD EPYC), summing to 40 s.", "Together these used 39 vCPU-minutes."]}}